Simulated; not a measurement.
{"formula": "Ru2MnGe", "space_group": "Fm-3m", "property": "magnetic order and moments", "units": {"net spin moment": "μB per formula unit", "spin moment of Mn": "μB"}, "notes": ["An atom's calculated moment is the spin within a sphere whose radius is about 0.4 of its shortest bond. That isn't what is measured: in an ionic crystal it leaves out part of the ion's spin, a tenth in one test. So no difference from a measured moment is worked out.", "A ground state's magnetic order is among collinear orders.", "A ground state's net spin moment is of the spins alone.", "A ground state's spin moment of Mn is of the spin within an atomic sphere.", "A hybrid's magnetic order is among a few collinear orders from r²SCAN's search.", "The starting structure is a calculated one from the Materials Cloud three-dimensional crystals database, as copied in the data set Massive Atomic Diversity, with 4 atoms in the primitive cell.", "Each ground state has the lowest of a few collinear magnetic orders, which needn't be the real crystal's.", "A method without structure_from relaxed the crystal itself. Its time sums all of its runs on this crystal, with any search of magnetic orders. A method with structure_from starts from that ground state, whose runs its time leaves out, and so does one with relaxed_again_from, which then relaxes the crystal by its own method. Runs on elements and free atoms, which many crystals share, are mostly left out too. Machines differ, so like runs' times can differ severalfold. K-points are counted before symmetry."], "calculated": {"the local density approximation": [{"method": "LDA", "program": "our DFT code", "qualified_as": {"net spin moment": "in its own antiferromagnetic order"}, "values": {"magnetic order": "antiferromagnetic", "net spin moment": 0.0, "spin moment of Mn": 2.81}, "vCPU_hours": 0.18, "longest_run": "Our DFT code, LDA single point with band energies (8 atoms, 864 k-points, bands at 213 k-points, spin-polarised): 14 s on 16 vCPUs (Intel Xeon)"}], "GGAs": [{"method": "AM05", "program": "VASP 6.6.1", "qualified_as": {"net spin moment": "in its own antiferromagnetic order"}, "values": {"magnetic order": "antiferromagnetic", "net spin moment": 0.0, "spin moment of Mn": 2.93}}, {"method": "BLYP", "program": "our DFT code", "qualified_as": {"net spin moment": "in its own antiferromagnetic order"}, "values": {"magnetic order": "antiferromagnetic", "net spin moment": 0.0, "spin moment of Mn": 3.07}, "vCPU_hours": 0.16, "longest_run": "Our DFT code, BLYP relaxation (4 atoms, 16×16×16 k-mesh, spin-polarised, 4 steps): 16 s on 4 vCPUs (AMD EPYC)"}, {"method": "PBE", "program": "VASP 6.6.1", "qualified_as": {"net spin moment": "in its own antiferromagnetic order"}, "values": {"magnetic order": "antiferromagnetic", "net spin moment": 0.0, "spin moment of Mn": 3.02}}, {"method": "PBE", "program": "our DFT code", "qualified_as": {"net spin moment": "in its own antiferromagnetic order"}, "values": {"magnetic order": "antiferromagnetic", "net spin moment": 0.0, "spin moment of Mn": 3.02}, "vCPU_hours": 0.18, "longest_run": "Our DFT code, PBE single point (16 atoms, 216 k-points, spin-polarised, light settings): 13 s on 4 vCPUs (AMD EPYC)"}, {"method": "PBEsol", "program": "our DFT code", "qualified_as": {"net spin moment": "in its own antiferromagnetic order"}, "values": {"magnetic order": "antiferromagnetic", "net spin moment": 0.0, "spin moment of Mn": 2.92}, "vCPU_hours": 0.21, "longest_run": "Our DFT code, PBEsol single point with band energies (8 atoms, 864 k-points, bands at 213 k-points, spin-polarised): 17 s on 16 vCPUs (AMD EPYC)"}, {"method": "PBEsol", "program": "VASP 6.6.1", "qualified_as": {"net spin moment": "in its own antiferromagnetic order"}, "values": {"magnetic order": "antiferromagnetic", "net spin moment": 0.0, "spin moment of Mn": 2.92}}, {"method": "revPBE", "program": "our DFT code", "qualified_as": {"net spin moment": "in its own antiferromagnetic order"}, "values": {"magnetic order": "antiferromagnetic", "net spin moment": 0.0, "spin moment of Mn": 3.08}, "vCPU_hours": 0.18, "longest_run": "Our DFT code, revPBE single point with band energies (8 atoms, 864 k-points, bands at 213 k-points, spin-polarised): 19 s on 16 vCPUs (AMD EPYC)"}, {"method": "RPBE", "program": "our DFT code", "qualified_as": {"net spin moment": "in its own antiferromagnetic order"}, "values": {"magnetic order": "antiferromagnetic", "net spin moment": 0.0, "spin moment of Mn": 3.11}, "vCPU_hours": 0.17, "longest_run": "Our DFT code, RPBE single point with band energies (8 atoms, 864 k-points, bands at 213 k-points, spin-polarised): 18 s on 16 vCPUs (AMD EPYC)"}], "GGAs with dispersion forces": [{"method": "BEEF-vdW", "program": "VASP 6.6.1", "qualified_as": {"net spin moment": "in its own antiferromagnetic order"}, "values": {"magnetic order": "antiferromagnetic", "net spin moment": 0.0, "spin moment of Mn": 3.13}}, {"method": "optB86b-vdW", "program": "VASP 6.6.1", "qualified_as": {"net spin moment": "in its own antiferromagnetic order"}, "values": {"magnetic order": "antiferromagnetic", "net spin moment": 0.0, "spin moment of Mn": 2.99}}, {"method": "optB88-vdW", "program": "VASP 6.6.1", "qualified_as": {"net spin moment": "in its own antiferromagnetic order"}, "values": {"magnetic order": "antiferromagnetic", "net spin moment": 0.0, "spin moment of Mn": 3.02}}, {"method": "PBE+D3", "program": "our DFT code", "qualified_as": {"net spin moment": "in its own antiferromagnetic order"}, "values": {"magnetic order": "antiferromagnetic", "net spin moment": 0.0, "spin moment of Mn": 2.96}, "vCPU_hours": 0.22, "longest_run": "Our DFT code, PBE+D3 single point with band energies (8 atoms, 864 k-points, bands at 213 k-points, spin-polarised): 23 s on 16 vCPUs (Intel Xeon)"}, {"method": "rev-vdW-DF2", "program": "VASP 6.6.1", "qualified_as": {"net spin moment": "in its own antiferromagnetic order"}, "values": {"magnetic order": "antiferromagnetic", "net spin moment": 0.0, "spin moment of Mn": 2.98}}, {"method": "revPBE+D3", "program": "our DFT code", "qualified_as": {"net spin moment": "in its own antiferromagnetic order"}, "values": {"magnetic order": "antiferromagnetic", "net spin moment": 0.0, "spin moment of Mn": 2.97}, "vCPU_hours": 0.21, "longest_run": "Our DFT code, revPBE+D3 single point with band energies (8 atoms, 864 k-points, bands at 213 k-points, spin-polarised): 17 s on 16 vCPUs (AMD EPYC)"}, {"method": "rVV10", "program": "VASP 6.6.1", "qualified_as": {"net spin moment": "in its own antiferromagnetic order"}, "values": {"magnetic order": "antiferromagnetic", "net spin moment": 0.0, "spin moment of Mn": 2.94}}, {"method": "vdW-DF-cx", "program": "VASP 6.6.1", "qualified_as": {"net spin moment": "in its own antiferromagnetic order"}, "values": {"magnetic order": "antiferromagnetic", "net spin moment": 0.0, "spin moment of Mn": 2.97}}, {"method": "vdW-DF2", "program": "VASP 6.6.1", "qualified_as": {"net spin moment": "in its own antiferromagnetic order"}, "values": {"magnetic order": "antiferromagnetic", "net spin moment": 0.0, "spin moment of Mn": 3.07}}, {"method": "vdW-DF3-opt2", "program": "VASP 6.6.1", "qualified_as": {"net spin moment": "in its own antiferromagnetic order"}, "values": {"magnetic order": "antiferromagnetic", "net spin moment": 0.0, "spin moment of Mn": 2.97}}], "meta-GGAs": [{"method": "LAK", "program": "VASP 6.6.1", "qualified_as": {"net spin moment": "in its own antiferromagnetic order"}, "values": {"magnetic order": "antiferromagnetic", "net spin moment": 0.0, "spin moment of Mn": 3.6}}, {"method": "MS2", "program": "VASP 6.6.1", "qualified_as": {"net spin moment": "in its own antiferromagnetic order"}, "notes": ["In our tests on magnetic metals, MS2's runs in VASP on one structure settled in states up to 0.17 eV per atom apart."], "values": {"magnetic order": "antiferromagnetic", "net spin moment": 0.0, "spin moment of Mn": 3.05}}, {"method": "OFR2", "program": "VASP 6.6.1", "qualified_as": {"net spin moment": "in its own antiferromagnetic order"}, "values": {"magnetic order": "antiferromagnetic", "net spin moment": 0.0, "spin moment of Mn": 3.03}}, {"method": "revTPSS", "program": "VASP 6.6.1", "qualified_as": {"net spin moment": "in its own antiferromagnetic order"}, "values": {"magnetic order": "antiferromagnetic", "net spin moment": 0.0, "spin moment of Mn": 3.0}}, {"method": "r²SCAN", "program": "our DFT code", "qualified_as": {"net spin moment": "in its own antiferromagnetic order"}, "notes": ["In our tests r²SCAN made most magnetic metals' net moments too large, a few by over half. A weak moment can be several times too large, and even a large one may not be real."], "values": {"magnetic order": "antiferromagnetic", "net spin moment": 0.0, "spin moment of Mn": 3.37}, "vCPU_hours": 0.31, "longest_run": "Our DFT code, r²SCAN single point with band energies (8 atoms, 864 k-points, bands at 213 k-points, spin-polarised): 33 s on 16 vCPUs (Intel Xeon)"}, {"method": "r²SCAN", "program": "VASP 6.6.1", "qualified_as": {"net spin moment": "in its own antiferromagnetic order"}, "notes": ["In our tests r²SCAN made most magnetic metals' net moments too large, a few by over half. A weak moment can be several times too large, and even a large one may not be real."], "values": {"magnetic order": "antiferromagnetic", "net spin moment": 0.0, "spin moment of Mn": 3.38}}, {"method": "r²SCAN", "program": "ABINIT 10.8.3", "qualified_as": {"net spin moment": "in its own antiferromagnetic order"}, "notes": ["In our tests r²SCAN made most magnetic metals' net moments too large, a few by over half. A weak moment can be several times too large, and even a large one may not be real."], "values": {"magnetic order": "antiferromagnetic", "net spin moment": 0.0, "spin moment of Mn": 3.4}}, {"method": "r²SCAN+D3", "program": "our DFT code", "qualified_as": {"net spin moment": "in its own antiferromagnetic order"}, "notes": ["In our tests, without D3, r²SCAN made most magnetic metals' net moments too large, a few by over half. A weak moment can be several times too large, and even a large one may not be real."], "values": {"magnetic order": "antiferromagnetic", "net spin moment": 0.0, "spin moment of Mn": 3.35}, "vCPU_hours": 0.38, "longest_run": "Our DFT code, r²SCAN+D3 single point with band energies (8 atoms, 864 k-points, bands at 213 k-points, spin-polarised): 40 s on 16 vCPUs (Intel Xeon)"}, {"method": "r²SCAN+D4", "program": "our DFT code", "qualified_as": {"net spin moment": "in its own antiferromagnetic order"}, "notes": ["In our tests, without D4, r²SCAN made most magnetic metals' net moments too large, a few by over half. A weak moment can be several times too large, and even a large one may not be real."], "values": {"magnetic order": "antiferromagnetic", "net spin moment": 0.0, "spin moment of Mn": 3.36}, "vCPU_hours": 0.26, "longest_run": "Our DFT code, r²SCAN+D4 single point (16 atoms, 216 k-points, spin-polarised, light settings): 19 s on 4 vCPUs (AMD EPYC)"}, {"method": "r²SCAN+rVV10", "program": "our DFT code", "qualified_as": {"net spin moment": "in its own antiferromagnetic order"}, "notes": ["In our tests, without rVV10, r²SCAN made most magnetic metals' net moments too large, a few by over half. A weak moment can be several times too large, and even a large one may not be real."], "values": {"magnetic order": "antiferromagnetic", "net spin moment": 0.0, "spin moment of Mn": 3.35}, "vCPU_hours": 0.3, "longest_run": "Our DFT code, r²SCAN+rVV10 single point with band energies (8 atoms, 864 k-points, bands at 213 k-points, spin-polarised): 14 s on 16 vCPUs (AMD EPYC)"}, {"method": "SCAN", "program": "VASP 6.6.1", "qualified_as": {"net spin moment": "in its own antiferromagnetic order"}, "values": {"magnetic order": "antiferromagnetic", "net spin moment": 0.0, "spin moment of Mn": 3.31}}], "hybrid functionals": [{"method": "B3LYP", "program": "our DFT code", "qualified_as": {"net spin moment": "in its own antiferromagnetic order"}, "notes": ["In a magnetic alloy or element, B3LYP has several states of the d orbitals, and one of lower symmetry may lie below this one. In our tests in HSE06 one did in four of eight such metals, by 0.04 to 0.21 eV per atom. Opposed spins can themselves lower the symmetry and reach such a state, so the difference between the two orders may be off by as much."], "values": {"magnetic order": "antiferromagnetic", "net spin moment": 0.0, "spin moment of Mn": 3.71}, "vCPU_hours": 7.2, "longest_run": "Our DFT code, B3LYP relaxation (8 atoms, 256 k-points, spin-polarised, 5 steps): 12 min on 16 vCPUs (Intel Xeon)"}, {"method": "HSE06", "program": "our DFT code", "qualified_as": {"net spin moment": "in its own antiferromagnetic order"}, "notes": ["In a magnetic alloy or element, HSE06 has several states of the d orbitals, and one of lower symmetry may lie below this one. In our tests in HSE06 one did in four of eight such metals, by 0.04 to 0.21 eV per atom. Opposed spins can themselves lower the symmetry and reach such a state, so the difference between the two orders may be off by as much."], "values": {"magnetic order": "antiferromagnetic", "net spin moment": 0.0, "spin moment of Mn": 3.78}, "vCPU_hours": 4.1, "longest_run": "Our DFT code, HSE06 relaxation (8 atoms, 256 k-points, spin-polarised, 4 steps): 4.8 min on 16 vCPUs (AMD EPYC)"}, {"method": "HSE06+D3", "program": "our DFT code", "qualified_as": {"net spin moment": "in its own antiferromagnetic order"}, "notes": ["In a magnetic alloy or element, HSE06+D3 has several states of the d orbitals, and one of lower symmetry may lie below this one. In our tests in HSE06 one did in four of eight such metals, by 0.04 to 0.21 eV per atom. Opposed spins can themselves lower the symmetry and reach such a state, so the difference between the two orders may be off by as much."], "values": {"magnetic order": "antiferromagnetic", "net spin moment": 0.0, "spin moment of Mn": 3.7}, "vCPU_hours": 5.7, "longest_run": "Our DFT code, HSE06+D3 relaxation (8 atoms, 256 k-points, spin-polarised, 5 steps): 9.6 min on 16 vCPUs (Intel Xeon)"}, {"method": "HSEsol", "program": "our DFT code", "qualified_as": {"net spin moment": "in its own antiferromagnetic order"}, "notes": ["In a magnetic alloy or element, HSEsol has several states of the d orbitals, and one of lower symmetry may lie below this one. In our tests in HSE06 one did in four of eight such metals, by 0.04 to 0.21 eV per atom. Opposed spins can themselves lower the symmetry and reach such a state, so the difference between the two orders may be off by as much."], "values": {"magnetic order": "antiferromagnetic", "net spin moment": 0.0, "spin moment of Mn": 3.7}, "vCPU_hours": 6.6, "longest_run": "Our DFT code, HSEsol relaxation (8 atoms, 256 k-points, spin-polarised, 5 steps): 12 min on 16 vCPUs (AMD EPYC)"}, {"method": "PBE0", "program": "our DFT code", "qualified_as": {"net spin moment": "in its own antiferromagnetic order"}, "notes": ["In a magnetic alloy or element, PBE0 has several states of the d orbitals, and one of lower symmetry may lie below this one. In our tests in HSE06 one did in four of eight such metals, by 0.04 to 0.21 eV per atom. Opposed spins can themselves lower the symmetry and reach such a state, so the difference between the two orders may be off by as much."], "values": {"magnetic order": "antiferromagnetic", "net spin moment": 0.0, "spin moment of Mn": 3.78}, "vCPU_hours": 9.5, "longest_run": "Our DFT code, PBE0 relaxation (8 atoms, 256 k-points, spin-polarised, 4 steps): 15 min on 16 vCPUs (Intel Xeon)"}, {"method": "r²SCAN0", "program": "our DFT code", "qualified_as": {"net spin moment": "in its own antiferromagnetic order"}, "notes": ["In a magnetic alloy or element, r²SCAN0 has several states of the d orbitals, and one of lower symmetry may lie below this one. In our tests in HSE06 one did in four of eight such metals, by 0.04 to 0.21 eV per atom. Opposed spins can themselves lower the symmetry and reach such a state, so the difference between the two orders may be off by as much."], "values": {"magnetic order": "antiferromagnetic", "net spin moment": 0.0, "spin moment of Mn": 3.92}, "vCPU_hours": 8.7, "longest_run": "Our DFT code, r²SCAN0 relaxation (8 atoms, 256 k-points, spin-polarised, 5 steps): 11 min on 16 vCPUs (AMD EPYC)"}, {"method": "r²SCANh", "program": "our DFT code", "qualified_as": {"net spin moment": "in its own antiferromagnetic order"}, "notes": ["In a magnetic alloy or element, r²SCANh has several states of the d orbitals, and one of lower symmetry may lie below this one. In our tests in HSE06 one did in four of eight such metals, by 0.04 to 0.21 eV per atom. Opposed spins can themselves lower the symmetry and reach such a state, so the difference between the two orders may be off by as much."], "values": {"magnetic order": "antiferromagnetic", "net spin moment": 0.0, "spin moment of Mn": 3.64}, "vCPU_hours": 4.2, "longest_run": "Our DFT code, r²SCANh relaxation (8 atoms, 256 k-points, spin-polarised, 4 steps): 4.8 min on 16 vCPUs (AMD EPYC)"}]}, "without_a_value": [{"methods": ["PBE+U in our DFT code"], "why": "Our set-up doesn't run it: PBE+U's Hubbard U and elements' energies were fitted to oxides, and don't hold in an alloy."}, {"methods": ["r²SCAN-L in VASP"], "why": "Our set-up doesn't run it."}]}